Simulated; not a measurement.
{"material": "amorphous SiO₂/largely crystalline HfO₂ with an oxide layer of Tl, at 3.6×10¹⁴ cations/cm²", "family": "thinner and thicker dipole layers between amorphous silica and largely crystalline hafnia", "design": {"dopant": "Tl", "codopant": null, "share": 50, "cations": 4}, "added_cations_1e14_per_cm2": {"Tl": 3.63}, "method": "Learned potentials made this structure. NEP89 quenched the two films, and PET-MAD relaxed them, and then, with every mass set to 25 u, melted the middle of the stack at 5000 K, held it at 3200 K for 4.5 ps, cooled it to 1400 K in 9 ps and then to 100 K, and relaxed it. r²SCAN at 500 eV (PAW, Γ point, dipole correction) then relaxed it for up to 12 steps, towards 0.12 eV/Å. Atoms tagged 0 stayed where the potentials put them, and those tagged 2 moved as one body. The undoped stacks' and crystalline oxides' values were calculated beforehand in the DFT code, with the same PAW files. A threshold shift is the vacuum step of a blank, which is the same stack with a layer of HfO₂, less this stack's. The blank's layer has as many cations as this one. What HSE06 adds to the blank is taken from a blank with eight. No cell was tested for whether bonds still join the silica to the hafnia.", "check_against_measurements": "At this dose the method failed its check. With La, Al and Y, mean shifts from the blank were 0.165 V off, where predicting no shift gives 0.166, though the three came out in the measured order. From the stack with no layer, which wasn't the check's zero, they were 0.05 V off. The measured values were interpolated or scaled from other doses, and the other elements and quantities are unchecked at this one. No measured shift was compared for Tl.", "limits": "There is no silicon channel, gate metal or fixed charge, and the layer was put at the interface by hand. The potentials have no explicit long-range electrostatics. PET-MAD's energies favour large dipoles more than r²SCAN's do, so it probably exaggerates differences between layers. The slab's free faces can set its gap. The melt's height is fixed by an assumed volume for each oxide, which the added thickness mostly repeats.", "note": "This is one small glass. Its step scatters from glass to glass by 0.6 to 1.2 V, depending on the layer, so only the mean of many is a prediction. A state's shares are as the DFT code divides it among the atoms, and another division would give other shares.", "zero_of_the_shifts": "The blank only adds HfO₂ to HfO₂, which should shift nothing, yet its vacuum step lies 0.21 ± 0.05 V from that of the stack with no layer, for an unknown cause. So the zero of these shifts is unsure by about that much, and those from the blank were mostly more negative than the measured ones.", "threshold_shift_of_all_cells_V": {"mean": -0.675, "standard_error": 0.078, "cells": 127, "mean_from_the_stack_with_no_layer": -0.463}, "r2SCAN": {"vacuum_step_hafnia_less_silica_eV": -0.262, "slab_gap_eV": 3.609, "highest_filled_state_shares": {"Si": 0.01, "O": 0.6, "Hf": 0.04, "Tl": 0.36}, "lowest_empty_state_shares": {"Si": 0.03, "O": 0.35, "Hf": 0.01, "Tl": 0.61}, "threshold_shift_V": -1.094, "largest_force_left_eV_per_angstrom": 0.084, "dopants": {"Tl": {"effective_coordination_number": 2.84, "oxygen_bond_angstrom": 2.595, "share_of_its_oxygens_on_Si": 0.55, "share_of_its_oxygens_on_Hf": 0.64}}, "Si_O_Si_bridges": 45, "oxygens_on_one_Si": 7, "O_O_bonds": 0}, "structure_from_the_learned_potentials": {"cell_angstrom": [10.5, 10.5, 28.0], "elements": "Si Si O O O O Si Si O Si Si Si O O Si O O O O O Si Si Si O Si Si O O Si Si O Si O O O O O Si Si O O O O O O O O O O O Si O Si O O O Si O O O Si O O O O O O O O Si Si O O O O O O O O Hf Hf O Hf Hf O O Hf O O Hf Hf O O O Hf O O O O O O O Hf O O Hf Hf Hf Hf O O Hf Hf O O O Hf Hf O O O O O O Hf O O Hf Hf O O O O Hf O O Hf O O O Hf O Hf O Tl Tl Tl Tl O O", "tags": "010100010111011111010101011000001110111100011011101101011010000110011010122222112222222112211212121211111112222112212221112122121212211111221111111111", "positions_angstrom": [[0.085, 1.847, 6.335], [1.158, 8.295, 9.436], [5.733, 1.923, 8.997], [5.59, 0.307, 13.573], [9.48, 2.924, 5.704], [9.494, 8.159, 6.275], [8.336, 3.964, 6.33], [2.354, 9.918, 11.846], [6.788, 7.422, 6.045], [2.758, 2.233, 11.039], [6.889, 0.92, 9.62], [4.146, 10.234, 14.067], [6.843, 3.628, 5.756], [3.316, 2.972, 12.337], [2.444, 4.133, 13.06], [2.709, 7.834, 17.069], [9.518, 3.436, 12.51], [1.007, 10.034, 12.697], [8.656, 5.58, 6.226], [9.663, 8.3, 12.633], [0.212, 9.227, 6.626], [0.185, 3.576, 11.372], [4.4, 2.756, 8.602], [8.962, 2.947, 15.191], [8.275, 7.118, 6.707], [6.951, 8.26, 9.255], [2.034, 9.001, 10.566], [4.267, 8.167, 5.263], [3.259, 9.254, 6.014], [3.869, 7.798, 8.382], [1.657, 8.867, 5.902], [5.261, 3.991, 6.017], [7.427, 2.101, 13.476], [7.741, 7.965, 10.68], [0.63, 9.828, 18.2], [4.216, 2.88, 5.392], [4.68, 3.431, 15.189], [6.913, 0.643, 12.777], [9.3, 8.371, 11.033], [3.49, 3.108, 9.867], [1.594, 2.156, 5.786], [10.28, 0.24, 6.139], [2.362, 7.375, 8.81], [5.317, 7.916, 9.342], [3.09, 0.681, 11.091], [8.092, 7.309, 8.327], [6.975, 9.895, 8.992], [1.819, 3.548, 14.399], [8.343, 1.61, 9.425], [3.715, 9.208, 7.584], [9.088, 2.386, 13.677], [9.56, 9.998, 10.942], [5.203, 6.975, 5.942], [1.264, 4.658, 12.0], [8.313, 3.641, 7.911], [8.086, 10.094, 13.037], [9.815, 10.096, 12.621], [0.012, 2.103, 7.936], [10.388, 7.54, 10.134], [4.516, 6.73, 7.382], [3.172, 1.799, 6.063], [5.078, 5.465, 5.317], [3.427, 1.845, 7.674], [9.93, 1.064, 13.451], [9.87, 3.773, 9.974], [3.462, 0.288, 5.506], [4.916, 3.97, 7.629], [3.499, 9.35, 12.841], [6.587, 0.879, 11.212], [9.313, 2.744, 8.804], [4.769, 4.948, 14.469], [0.502, 9.185, 8.244], [9.582, 6.344, 15.029], [4.259, 4.335, 20.924], [1.782, 2.58, 22.682], [4.591, 6.085, 22.735], [9.841, 2.577, 22.736], [1.782, 6.082, 22.682], [5.098, 7.579, 18.02], [9.157, 6.092, 16.853], [3.148, 9.582, 21.209], [7.031, 9.583, 22.68], [5.736, 7.831, 22.31], [0.485, 4.327, 22.311], [4.259, 0.833, 20.925], [1.731, 7.832, 20.723], [0.484, 7.828, 22.31], [3.62, 5.236, 13.337], [0.387, 2.362, 18.935], [0.487, 0.828, 22.311], [8.399, 9.58, 21.208], [10.467, 7.111, 17.914], [7.54, 4.661, 16.643], [9.511, 0.829, 20.924], [3.867, 6.024, 17.385], [6.981, 7.828, 20.723], [3.354, 0.797, 17.116], [1.782, 9.58, 22.682], [3.216, 0.997, 14.405], [7.033, 6.083, 22.683], [2.701, 4.291, 16.972], [6.308, 4.753, 13.947], [6.898, 4.273, 18.573], [10.297, 4.437, 17.532], [4.44, 9.296, 15.324], [1.856, 0.891, 18.552], [1.585, 4.132, 18.641], [3.148, 6.084, 21.209], [5.734, 0.831, 22.311], [4.59, 9.581, 22.735], [7.029, 2.58, 22.68], [4.143, 9.374, 17.274], [9.809, 2.485, 17.26], [9.842, 6.078, 22.733], [1.731, 4.331, 20.726], [4.648, 6.099, 15.55], [8.398, 2.578, 21.21], [8.398, 6.079, 21.208], [4.588, 2.584, 22.737], [8.673, 0.838, 17.065], [5.957, 9.935, 17.94], [1.055, 1.809, 16.586], [9.509, 4.327, 20.925], [8.179, 2.65, 19.048], [3.148, 2.583, 21.208], [6.981, 0.83, 20.724], [2.907, 2.645, 19.13], [5.733, 4.332, 22.312], [2.84, 2.399, 15.757], [6.978, 4.332, 20.726], [6.4, 2.39, 17.206], [1.731, 0.833, 20.724], [9.509, 7.83, 20.921], [6.987, 8.015, 18.521], [7.873, 7.718, 16.816], [2.53, 6.033, 19.046], [7.295, 0.812, 18.456], [5.114, 4.849, 18.366], [4.26, 7.833, 20.922], [9.841, 9.578, 22.735], [6.811, 3.232, 15.468], [7.883, 6.058, 18.962], [1.467, 8.048, 18.63], [3.027, 9.608, 19.103], [6.756, 4.853, 11.515], [9.951, 9.472, 16.083], [7.396, 7.524, 14.262], [1.116, 7.108, 14.135], [1.127, 2.298, 11.028], [8.184, 9.571, 19.136]]}, "structure_after_r2SCAN": {"cell_angstrom": [10.5, 10.5, 28.0], "elements": "Si Si O O O O Si Si O Si Si Si O O Si O O O O O Si Si Si O Si Si O O Si Si O Si O O O O O Si Si O O O O O O O O O O O Si O Si O O O Si O O O Si O O O O O O O O Si Si O O O O O O O O Hf Hf O Hf Hf O O Hf O O Hf Hf O O O Hf O O O O O O O Hf O O Hf Hf Hf Hf O O Hf Hf O O O Hf Hf O O O O O O Hf O O Hf Hf O O O O Hf O O Hf O O O Hf O Hf O Tl Tl Tl Tl O O", "tags": "010100010111011111010101011000001110111100011011101101011010000110011010122222112222222112211212121211111112222112212221112122121212211111221111111111", "positions_angstrom": [[0.085, 1.847, 6.335], [1.17, 8.322, 9.456], [5.733, 1.923, 8.997], [5.495, 0.443, 13.568], [9.48, 2.924, 5.704], [9.494, 8.159, 6.275], [8.336, 3.964, 6.33], [2.298, 9.992, 11.873], [6.788, 7.422, 6.045], [2.736, 2.309, 11.067], [6.886, 0.918, 9.612], [4.051, 10.397, 14.117], [6.843, 3.628, 5.756], [3.281, 3.107, 12.339], [2.378, 4.255, 13.051], [2.531, 8.049, 17.102], [9.465, 3.541, 12.504], [0.922, 10.138, 12.669], [8.656, 5.58, 6.226], [9.604, 8.395, 12.653], [0.212, 9.227, 6.626], [0.149, 3.648, 11.373], [4.4, 2.756, 8.602], [8.807, 3.045, 15.17], [8.275, 7.118, 6.707], [6.951, 8.264, 9.257], [2.042, 9.058, 10.577], [4.267, 8.167, 5.263], [3.259, 9.254, 6.014], [3.869, 7.798, 8.382], [1.657, 8.867, 5.902], [5.261, 3.991, 6.017], [7.338, 2.218, 13.371], [7.731, 7.987, 10.68], [0.439, 10.031, 18.237], [4.216, 2.88, 5.392], [4.536, 3.598, 15.25], [6.833, 0.717, 12.772], [9.274, 8.429, 11.049], [3.493, 3.123, 9.865], [1.594, 2.156, 5.786], [10.28, 0.24, 6.139], [2.362, 7.375, 8.81], [5.315, 7.928, 9.331], [3.056, 0.756, 11.142], [8.092, 7.309, 8.327], [6.974, 9.898, 8.97], [1.712, 3.677, 14.373], [8.335, 1.62, 9.427], [3.715, 9.208, 7.584], [8.983, 2.492, 13.659], [9.472, 10.062, 10.942], [5.203, 6.975, 5.942], [1.213, 4.759, 11.963], [8.313, 3.641, 7.911], [8.009, 10.18, 13.08], [9.727, 10.186, 12.618], [0.012, 2.103, 7.936], [10.39, 7.603, 10.173], [4.516, 6.73, 7.382], [3.172, 1.799, 6.063], [5.078, 5.465, 5.317], [3.427, 1.845, 7.674], [9.836, 1.175, 13.422], [9.854, 3.79, 9.959], [3.462, 0.288, 5.506], [4.916, 3.97, 7.629], [3.403, 9.46, 12.93], [6.544, 0.871, 11.192], [9.313, 2.744, 8.804], [4.646, 5.099, 14.527], [0.502, 9.185, 8.244], [9.354, 6.475, 15.073], [4.029, 4.554, 20.979], [1.552, 2.799, 22.737], [4.361, 6.304, 22.791], [9.611, 2.796, 22.791], [1.552, 6.301, 22.738], [4.902, 7.785, 18.074], [8.963, 6.3, 16.912], [2.918, 9.801, 21.264], [6.801, 9.802, 22.735], [5.506, 8.05, 22.365], [0.255, 4.546, 22.366], [4.029, 1.052, 20.98], [1.501, 8.051, 20.778], [0.254, 8.047, 22.365], [3.533, 5.369, 13.355], [0.187, 2.566, 18.978], [0.257, 1.047, 22.367], [8.169, 9.8, 21.264], [10.305, 7.321, 17.924], [7.431, 4.781, 16.71], [9.281, 1.048, 20.979], [3.69, 6.234, 17.418], [6.751, 8.047, 20.778], [3.167, 0.997, 17.163], [1.552, 9.799, 22.737], [3.128, 1.169, 14.449], [6.803, 6.302, 22.738], [2.52, 4.489, 17.003], [6.2, 4.887, 14.033], [6.709, 4.485, 18.642], [10.125, 4.651, 17.578], [4.369, 9.505, 15.402], [1.658, 1.1, 18.603], [1.402, 4.35, 18.685], [2.918, 6.303, 21.264], [5.504, 1.05, 22.366], [4.36, 9.8, 22.791], [6.799, 2.799, 22.736], [3.967, 9.583, 17.335], [9.63, 2.706, 17.315], [9.612, 6.298, 22.789], [1.501, 4.55, 20.781], [4.506, 6.267, 15.59], [8.168, 2.797, 21.265], [8.168, 6.298, 21.264], [4.358, 2.803, 22.792], [8.496, 1.047, 17.127], [5.769, 10.136, 18.014], [0.883, 2.031, 16.635], [9.279, 4.546, 20.98], [7.97, 2.859, 19.104], [2.918, 2.802, 21.264], [6.751, 1.049, 20.78], [2.699, 2.855, 19.176], [5.503, 4.551, 22.367], [2.688, 2.573, 15.813], [6.749, 4.552, 20.781], [6.204, 2.558, 17.24], [1.501, 1.052, 20.779], [9.28, 8.049, 20.977], [6.786, 8.232, 18.578], [7.673, 7.915, 16.869], [2.35, 6.242, 19.084], [7.107, 1.014, 18.518], [4.932, 5.05, 18.389], [4.03, 8.052, 20.977], [9.611, 9.798, 22.79], [6.688, 3.377, 15.53], [7.679, 6.269, 19.008], [1.29, 8.255, 18.671], [2.83, 9.822, 19.152], [6.673, 4.607, 11.62], [9.767, 9.7, 16.132], [7.177, 7.695, 14.313], [0.922, 7.188, 14.22], [1.106, 2.375, 11.06], [7.99, 9.781, 19.188]]}, "run_times": ["melt and quench of 2 cells with the learned potential PET-MAD, 64 runs (150 atoms): 1,851 to 4,333 s each on 4 vCPUs (AMD EPYC, Intel Xeon).", "r²SCAN relaxation, 127 runs (150 atoms): 107 to 1,980 s each on 16 vCPUs (AMD EPYC, Intel Xeon).", "HSE06 single point, 4 runs (150 atoms): 478 to 861 s each on 16 vCPUs (AMD EPYC, Intel Xeon)."]}